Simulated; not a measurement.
{"formula": "BaCuP", "space_group": "I4_1md", "property": "Bader charges", "method": {"name": "r²SCAN, with Bader's analysis of the density", "program": "our DFT code", "known_error": "In our tests on over 100 crystals, our DFT code's and VASP's mean charges of an element differed by 0.01 e in the median, and by about 0.3 e at most, in perchlorates, where our DFT code's match a calculation with all the electrons."}, "notes": ["A Bader charge is not an oxidation state: in a salt it's usually smaller, and in an alloy it also counts how the atoms share the space.", "Our own script averages the atoms' charges, and gives any maximum of the density on a bond between two like atoms of a non-metal or metalloid to those atoms."], "caution": "The crystal's structure or ground state is in some doubt; see the notes after the results.", "structure": {"cell": {"a": 4.376, "c": 14.52}, "sites": [["Ba", "4a", 0, 0, 0], ["Cu", "4a", 0, 0, 0.4153], ["P", "4a", 0, 0, 0.5816]], "relaxed_in": "r²SCAN", "starting_structure": "a calculated one from the Alexandria database"}, "values": {"mean_charges_e": {"Ba": 1.29, "Cu": 0.01, "P": -1.29}, "mean_basin_volumes_Å3": {"Ba": 25.4, "Cu": 17.4, "P": 26.8}}, "ground_state": {"method": "r²SCAN", "program": "our DFT code", "energy_above_hull_meV_per_atom": 52, "magnetic_order": "none"}, "notes_on_the_results": {"notes": ["The remaining notes are on the crystal's structure and ground state.", "The crystal lies 52 meV per atom above another structure of this formula, one from the Materials Project in space group P6_3/mmc.", "In r²SCAN, a gap as narrow as this crystal's is often half the real one, or less."]}, "run_times": {"this_property": ["Our DFT code, r²SCAN single point with Bader charges (6 atoms, 288 k-points): 23 s on 4 vCPUs (Intel Xeon)."]}}